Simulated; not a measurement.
{"formula": "KSn2VF8", "space_group": "P-1", "property": "electric field gradients and quadrupole couplings", "method": {"name": "r²SCAN+U+rVV10 (U = 1 eV on V)", "program": "dft", "known_error": "In our tests on 74 crystals, none a known magnet or with a U, 83 quadrupole couplings lay typically 10% from the measured ones, but small ones can be far off, and in four salts with nearly degenerate d orbitals Fe's Mössbauer splittings were mostly 1.6 to 3 times too large."}, "notes": ["The gradients are for atoms at rest. Vzz is the tensor's principal value of largest size. A coupling is the size of eQVzz/h, for the isotope's tabulated quadrupole moment Q (Stone, IAEA, INDC(NDS)-0833, 2021). A site's number counts its element's sites in the structure's order.", "Spin–orbit coupling is left out, which can move the gradients at and beside Sn. In our tests it moved some heavy elements' by next to nothing, and Bi's in Bi₂Se₃ by over half.", "The gradients are those of the magnetic state, whose order, uneven filling of the orbitals or slight distortion can give a site a gradient or an asymmetry that the structure's symmetry forbids. Where it makes a site's atoms differ, the largest is given. An NQR line leaves out the hyperfine field of that order, which would split it.", "The remaining notes are on the crystal's structure and ground state.", "In our tests on five chlorides and bromides, the gap in r²SCAN with a U was up to 1.5 eV too narrow. We have tested no fluoride, whose gap may be several eV too narrow.", "r²SCAN+U+rVV10 can choose the wrong magnetic order, or give one to a crystal that really has none."], "caution": "Some of these results are doubtful; see the notes after them.", "values": {"sites": {"K": {"Vzz_1e21_V_per_m2": 3.65, "asymmetry": 0.47, "isotope": "39K", "quadrupole_coupling_size_MHz": 5.32, "highest_NQR_line_MHz": 2.75}, "Sn": {"Vzz_1e21_V_per_m2": -19.0, "asymmetry": 0.28}, "V": {"Vzz_1e21_V_per_m2": -6.23, "asymmetry": 0.98, "isotope": "51V", "quadrupole_coupling_size_MHz": 7.84, "highest_NQR_line_MHz": 1.51}, "F1": {"Vzz_1e21_V_per_m2": 5.3, "asymmetry": 0.8}, "F2": {"Vzz_1e21_V_per_m2": 8.5, "asymmetry": 0.7}, "F3": {"Vzz_1e21_V_per_m2": 9.71, "asymmetry": 0.32}, "F4": {"Vzz_1e21_V_per_m2": 6.83, "asymmetry": 0.14}}}, "structure": {"cell": {"a": 5.296, "b": 5.056, "c": 7.036, "alpha": 95.89, "beta": 97.25, "gamma": 90.75}, "sites": [["K", "1a", 0, 0, 0], ["Sn", "2i", 0.5044, 0.5011, 0.2624], ["V", "1b", 0, 0, 0.5], ["F", "2i", 0.028, 0.289, 0.3528], ["F", "2i", 0.2604, 0.1563, 0.7227], ["F", "2i", 0.2591, 0.832, 0.3618], ["F", "2i", 0.2841, 0.5895, 0.0065]], "relaxed_in": "r²SCAN+U+rVV10 (U = 1 eV on V)", "starting_structure": "a calculated one from the Alexandria database"}, "ground_state": {"method": "r²SCAN+U+rVV10", "program": "dft", "energy_above_hull_meV_per_atom": 34, "magnetic_order": "ferromagnetic", "kind_of_order_is_decided_in_this_method": false}, "notes_on_the_results": {"notes": ["By Löwdin's projections, V's d orbitals hold 3.09 electrons, and dxy + dx²−y² − (dxz + dyz)/2 − dz² is −0.69, with z along the axis of Vzz. These counts move charge from anions to cations, so they compare only between sites with like neighbours, and to about 0.03 electron. A positive imbalance makes Vzz more positive, but uneven p orbitals, which aren't counted, often outweigh it.", "Where the asymmetry is near 1, Vzz's sign and axis say little.", "The remaining notes are on the crystal's structure and ground state.", "The crystal's relaxation moved far from the starting structure.", "The crystal's strongest bonds, judged by their lengths, formed layers before its relaxation, and now form a three-dimensional network.", "The magnetic order is undecided, since the lowest states are too close to rank with confidence.", "The electrons with a U may settle in several states, and this is the lowest that a search found in this cell."]}, "run_times": {"this_property": ["r²SCAN+U+rVV10 single point with electric field gradients (12 atoms, 200 k-points, spin-polarised): 49 s on 16 vCPUs (Intel Xeon).", "r²SCAN+U+rVV10 single point (12 atoms, 200 k-points, spin-polarised): 40 s on 16 vCPUs (Intel Xeon).", "Together these used 24 vCPU-minutes."]}}